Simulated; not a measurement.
{"formula": "InAlP2", "space_group": "I-42d", "property": "large polarons", "method": {"name": "r²SCAN, by Fröhlich's model and Feynman's solution of it, from the band masses, the Born charges and the vibrations at Γ", "program": "dft", "known_error": "In our tests on six simple semiconductors and halides, the electrons' coupling lay within 20% of the value that follows from measurements in five (listed by Devreese, arXiv:cond-mat/0004497) and was half of it in CuCl (whose measured phonon we took from memory), and holes, edges of d or f bands and compounds of Pb, Bi or Po weren't tested."}, "notes": ["Spin–orbit coupling is left out. Where an edge is made of the levels of In, other than s levels, it can change that carrier's mass severalfold, and the other values change with the mass.", "Masses are in electron masses, at the polar phonons' energy from each band edge, and α is the Fröhlich coupling. The model leaves out short-range forces, which can trap a carrier whatever its α.", "Here k is in the reciprocal vectors of the cell that is given.", "The remaining notes are on the crystal's structure and ground state.", "The gap in r²SCAN is typically 20 to 30% too narrow, by our tests."], "structure": {"cell": {"a": 5.691, "c": 11.327}, "sites": [["In", "4a", 0, 0, 0], ["Al", "4b", 0, 0, 0.5], ["P", "8d", 0.2773, 0.25, 0.125]], "relaxed_in": "r²SCAN", "starting_structure": "a calculated one from the Alexandria database"}, "values": {"electron_frohlich_coupling": 0.316, "electron_polaron_binding_meV": 15, "electron_polaron_mass_m_e": 0.39, "hole_frohlich_coupling": 0.412, "hole_polaron_binding_meV": 19, "hole_polaron_mass_m_e": 0.62, "mean_longitudinal_polar_phonon_meV": 46}, "ground_state": {"method": "r²SCAN", "program": "dft", "energy_above_hull_meV_per_atom": 0, "magnetic_order": "none"}, "notes_on_the_results": {"notes": ["ε∞ is 8.36 and ε₀ is 11.0, and 1/ε∞ − 1/ε₀, as a mean over directions, is 0.0287. The longitudinal polar modes that screen most lie between 21 and 58 meV.", "Electrons, at Γ: the conductivity mass is 0.36, and α uses ⟨√m⟩² = 0.40. Summed over the polar modes, α is 0.32, and with a mean phonon of 46 meV the length √(ħ/2mω) is 14.4 Å. The polaron is bound by 14.7 meV, and its mass is 0.39. With the band's anisotropy, the coupling adds to the polaron's mass, to first order, as α = 0.36 would in a round band. By direction and band, the masses run from about 0.25 to 1.3 or more, so one mass stands for them only roughly. Another valley at the zone-boundary point k = (0, 0, 1), 0.13 eV further from the gap, is left out.", "Holes, at Γ: the conductivity mass is 0.58, and α uses ⟨√m⟩² = 0.68, over 3 bands. Summed over the polar modes, α is 0.41, and with a mean phonon of 46 meV the length √(ħ/2mω) is 11.0 Å. The polaron is bound by 19.2 meV, and its mass is 0.62. By direction and band, the masses run from about 0.13 to 2.4 or more, so one mass stands for them only roughly.", "Each band within 0.12 eV of an edge is calculated out to 0.4 Å⁻¹ from it, and interpolated smoothly between the calculated directions. The conductivity mass is from the carriers' mean squared speed in those bands, by Boltzmann's weights. Their kT is set to two fifths of the phonons' energy, so that a parabolic band's current would be carried at that energy.", "For the coupling and the range of masses, a band is taken as a parabola in each direction, which understates α and the polaron's mass where it flattens further out. Where it doesn't reach the phonons' energy, the parabola is fitted where it comes nearest to that, and is rough. In the coupling, a split-off band counts by its Boltzmann factor at 300 K, or is left out if it's over 0.04 eV away and flat in some direction. A polaron's mass is the conductivity mass times the factor that Feynman's whole solution gives for the ellipsoid that best fits its band."]}, "run_times": {"this_property": ["r²SCAN DFPT Γ-point phonons, permittivity and Born charges with their ground state (8 atoms, 75 k-points, 144-point k-mesh for the field's response in a reduced basis): 65 s on 16 vCPUs (AMD EPYC).", "r²SCAN single point with band energies, 4 runs (8 atoms, 75 k-points): from 5 s (bands at 3 k-points) to 13 s (bands at 49 k-points) on 4 vCPUs, summing to 32 s.", "Together these used 19 vCPU-minutes."]}}